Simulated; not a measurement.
{"formula": "Y6Rh2Zn", "space_group": "Immm", "property": "relaxed structure and formation energy", "method": {"name": "r²SCAN", "program": "dft", "known_error": "On alloys and other crystals with few anions or none in our tests, it missed measured formation enthalpies by 0.05 eV per atom and volumes by 1.5% on average. Its competing phases and elements may have used any of our builds. Put on one zero, their energies agreed within 0.13 meV per atom in nine of ten, but about one magnetic run in fifty ended in another state."}, "notes": ["A learned potential took the relaxation's first steps, and DFT finished it. No distortion of lower symmetry was looked for, except any that an order of spins or orbitals brings, so the crystal may be unstable against one.", "The hull is built from a list of measured and predicted phases of these elements, in the same method. Most of those were relaxed by a learned potential and then loosely by DFT, which in a few left the potential's cell as it was.", "In our tests the cohesive energies of 22 transition metals missed by 0.4 eV per atom on average, and a compound carries its elements' errors in proportion.", "The states at the Fermi level are averaged over about 0.1 eV.", "A label such as Y1 counts that element's sites, in the structure's order.", "The formation energy is relative to hcp Y (ferromagnetic in r²SCAN, unlike the real metal; the moments lower that metal by about 40 meV per Y atom), fcc Rh and hcp Zn.", "Our list of phases has no other structure of this formula, so none was compared."], "structure": {"cell": {"a": 9.343, "b": 9.588, "c": 10.219}, "sites": [["Y", "8l", 0, 0.308, 0.2396], ["Y", "8m", 0.1915, 0, 0.171], ["Y", "8n", 0.28, 0.3233, 0], ["Rh", "4g", 0, 0.1687, 0], ["Rh", "4i", 0, 0, 0.3703], ["Zn", "2b", 0, 0.5, 0.5], ["Zn", "2d", 0.5, 0, 0.5]], "relaxed_in": "r²SCAN", "before_relaxation": {"source": "a calculated one from the Alexandria database", "space_group": "Immm", "cell": {"a": 9.384, "b": 9.534, "c": 10.295}, "sites": [["Y", "8l", 0, 0.3075, 0.2407], ["Y", "8m", 0.1936, 0, 0.1712], ["Y", "8n", 0.2796, 0.3222, 0], ["Rh", "4g", 0, 0.1688, 0], ["Rh", "4i", 0, 0, 0.3694], ["Zn", "2b", 0, 0.5, 0.5], ["Zn", "2d", 0.5, 0, 0.5]]}}, "values": {"formation_energy_eV_per_atom": -0.524, "energy_above_hull_meV_per_atom": 18, "cohesive_energy_eV_per_atom": 4.64, "band_gap_eV": 0.0, "states_at_fermi_level_per_eV_per_atom": 0.76, "unenhanced_sommerfeld_coefficient_mJ_per_K2_per_mol_of_atoms": 1.79, "density_g_per_cm3": 5.84, "volume_Å3_per_atom": 25.43, "magnetic_order": "none", "dimensions_of_bonding": 3, "is_polar": false, "nearest_neighbours_Å": {"Rh–Rh": 2.65, "Y–Rh": 2.71, "Y–Zn": 3.06}, "neighbours": {"Y1": "2 Rh at 2.79 and 3.24 Å, 2 Zn at 3.06 and 3.24 Å and 9 Y at 3.52 to 3.68 Å", "Y2": "3 Rh (1 at 2.71 and 2 at 2.98 Å), 1 Zn at 3.37 Å and 10 Y at 3.49 to 3.77 Å", "Y3": "3 Rh (2 at 2.97 and 1 at 3.01 Å), 2 Zn at 3.12 and 3.72 Å and 9 Y at 3.39 to 3.77 Å", "Rh1": "8 Y (2 at 2.79, 4 at 2.98 and 2 at 3.01 Å), 1 Zn at 3.18 Å and 1 Rh at 3.24 Å", "Rh2": "1 Rh at 2.65 Å and 8 Y (2 at 2.71, 4 at 2.97 and 2 at 3.24 Å)", "Zn1": "12 Y (4 at 3.24, 4 at 3.37 and 4 at 3.72 Å) [icosahedron]", "Zn2": "8 Y (4 at 3.06 and 4 at 3.12 Å) and 2 Rh at 3.18 Å"}, "lowest_mixture_of_other_formulas": [{"formula": "Y5Rh2", "space_group": "C2/c", "share_of_atoms": 0.778, "formation_energy_eV_per_atom": -0.586, "structure_is_by_analogy": true}, {"formula": "YZn", "space_group": "Pm-3m", "share_of_atoms": 0.222, "formation_energy_eV_per_atom": -0.385, "structure_is_from": "the Materials Project"}], "energy_above_that_mixture_meV_per_atom": 18}, "notes_on_the_results": {"notes": ["No lower state came from starting with parallel or opposed spins. The first, coarse run had moments, which died in the relaxation."]}, "run_times": {"relaxation_and_ground_state": ["The learned potential PET-MAD, first guess at the structure, which DFT may not use (18 atoms): 14 s on 4 vCPUs (AMD EPYC).", "r²SCAN single point, 2 runs (18 atoms): 20 s (96 k-points, light settings) and 39 s (3×3×3 k-mesh, spin-polarised) on 4 vCPUs (AMD EPYC).", "r²SCAN single point, 10 runs (18 atoms): from 15 s (192 k-points) to 35 s (96 k-points, spin-polarised, light settings) on 16 vCPUs (AMD EPYC), summing to 4.2 min.", "r²SCAN relaxation (18 atoms, 96 k-points, spin-polarised, 5 steps): 36 s on 16 vCPUs (AMD EPYC).", "r²SCAN single point with band energies (18 atoms, 96 k-points, bands at 107 k-points): 29 s on 16 vCPUs (AMD EPYC).", "Together these used 89 vCPU-minutes."]}}